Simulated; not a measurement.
{"material": "amorphous SiO₂/largely crystalline HfO₂ with an oxide layer of 75% Tb and 25% Pr", "family": "dipole layers between amorphous silica and largely crystalline hafnia", "design": {"dopant": "Pr", "codopant": "Tb", "share": 75}, "added_cations_1e14_per_cm2": {"Pr": 1.81, "Tb": 5.44}, "method": "Learned potentials made this structure. NEP89 quenched the two films, and PET-MAD relaxed them, and then, with every mass set to 25 u, melted the middle of the stack at 5000 K, held it at 3200 K for 4.5 ps, cooled it to 1400 K in 9 ps and then to 100 K, and relaxed it. r²SCAN in our DFT code at 500 eV (PAW, Γ point, dipole correction) then relaxed it for up to 12 steps, towards 0.12 eV/Å. Atoms tagged 0 stayed where the potentials put them, and those tagged 2 moved as one body. The undoped stacks' and crystalline oxides' values were calculated beforehand in our DFT code, with the same PAW files. A threshold shift is the vacuum step of a blank, which is the same stack with a layer of HfO₂, less this stack's. The learned potential is poor for open 4f shells, so it melted La in place of Pr, and only the DFT relaxation tells the two apart. There Pr is trivalent, with its 4f electrons held in the core, so their levels are left out of the gap. The learned potential is poor for open 4f shells, so it melted Y in place of Tb, and only the DFT relaxation tells the two apart. There Tb is trivalent, with its 4f electrons held in the core, so their levels are left out of the gap.", "check_against_measurements": "This method missed its check: for six elements, differences between mean shifts were 0.32 V off, where 0.25 was allowed and predicting no change gives 0.44. That supports a large change's direction, and not its size. The other quantities are unchecked. No measured shift was compared for Pr. No measured shift was compared for Tb.", "limits": "There is no silicon channel, gate metal or fixed charge, and the layer was put at the interface by hand. The potentials have no explicit long-range electrostatics. PET-MAD's energies favour large dipoles more than r²SCAN's do, so it probably exaggerates differences between layers. The slab's free faces can set its gap. The melt's height is fixed by an assumed volume for each oxide, which the added thickness mostly repeats.", "note": "This is one small glass. Its step scatters from glass to glass by 0.6 to 1.2 V, depending on the layer, so only the mean of many is a prediction. A state's shares are as our DFT code divides it among the atoms, and another division would give other shares.", "caution": "Some of these results are doubtful; see the notes after them.", "zero_of_the_shifts": "The blank only adds HfO₂ to HfO₂, which should shift nothing, yet its vacuum step lies 0.26 ± 0.05 V from that of the stack with no layer, for an unknown cause. So the zero of these shifts is unsure by about that much, and those from the blank were mostly more negative than the measured ones.", "threshold_shift_of_all_cells_V": {"mean": -0.464, "standard_error": 0.074, "cells": 128, "mean_from_the_stack_with_no_layer": -0.199}, "r2SCAN": {"vacuum_step_hafnia_less_silica_eV": -1.822, "slab_gap_eV": 3.963, "highest_filled_state_shares": {"Si": 0.04, "O": 0.95, "Hf": 0.0, "Tb": 0.0, "Pr": 0.01}, "lowest_empty_state_shares": {"Si": 0.0, "O": 0.39, "Hf": 0.61, "Tb": 0.0, "Pr": 0.0}, "threshold_shift_V": 0.426, "largest_force_left_eV_per_angstrom": 0.729, "dopants": {"Pr": {"effective_coordination_number": 5.56, "oxygen_bond_angstrom": 2.384, "share_of_its_oxygens_on_Si": 0.64, "share_of_its_oxygens_on_Hf": 0.57}, "Tb": {"effective_coordination_number": 5.51, "oxygen_bond_angstrom": 2.285, "share_of_its_oxygens_on_Si": 0.45, "share_of_its_oxygens_on_Hf": 0.68}}, "Si_O_Si_bridges": 38, "oxygens_on_one_Si": 19, "O_O_bonds": 0}, "structure_from_the_learned_potentials": {"cell_angstrom": [10.5, 10.5, 29.0], "elements": "Si O O Si O O O O O O O O O O Si O O O O Si O Si O Si O O O Si O O Si O Si Si O O O O O Si O O Si Si Si Si Si O O O O O O Si Si O O O Si Si Si Si O O O O O O Si Si O O O O Hf O O Hf Hf O O Hf O O O O O Hf Hf O O Hf Hf O O Hf O O O O O Hf O O O Hf Hf Hf O O Hf O O O Hf O O O O O O O O Hf O Hf Hf Hf Hf O O O O O O O O Hf Hf Hf Hf O O O O Tb O Tb Tb Tb O O O O O O O Pr Tb O Pr O O Tb", "tags": "10011111001101001000000010101101100110010001010000011001001111001111100122122122222111111222112121112121222112121222112211221121211122121222111111111111111111111111", "positions_angstrom": [[5.664, 4.991, 9.654], [6.033, 1.217, 6.176], [3.886, 8.082, 8.492], [1.962, 4.593, 16.618], [3.43, 2.708, 12.596], [1.813, 3.467, 15.526], [1.606, 1.036, 12.175], [7.142, 4.721, 10.115], [4.447, 2.524, 7.902], [1.002, 2.716, 5.139], [4.374, 5.395, 14.512], [7.247, 2.277, 11.031], [8.086, 0.843, 7.861], [1.572, 7.995, 9.665], [3.244, 1.565, 8.432], [6.092, 9.52, 7.708], [0.294, 5.811, 12.326], [9.304, 9.105, 7.91], [6.905, 5.936, 5.904], [1.547, 9.244, 5.743], [5.449, 5.414, 8.155], [9.769, 4.477, 8.371], [0.288, 3.91, 7.271], [2.596, 6.413, 5.866], [7.656, 8.103, 14.228], [10.462, 9.365, 5.463], [10.198, 0.336, 9.702], [6.982, 0.121, 6.878], [7.13, 7.945, 11.689], [6.952, 5.607, 13.374], [2.14, 1.703, 5.754], [9.249, 3.873, 11.542], [6.696, 9.385, 11.051], [4.805, 9.402, 8.679], [7.857, 9.764, 5.81], [8.88, 3.244, 9.001], [2.574, 7.207, 13.58], [8.753, 5.523, 7.681], [1.642, 5.239, 5.268], [3.9, 9.415, 16.003], [5.622, 3.816, 6.003], [9.032, 7.354, 5.847], [8.516, 5.862, 6.117], [7.186, 1.471, 12.482], [4.952, 2.414, 6.352], [2.324, 2.311, 11.463], [9.152, 8.893, 6.275], [4.192, 6.049, 5.846], [2.104, 0.169, 5.202], [2.278, 7.878, 5.161], [9.487, 4.816, 5.256], [2.897, 1.887, 9.973], [0.864, 4.448, 17.92], [5.515, 5.344, 6.519], [2.284, 7.912, 8.243], [5.306, 9.337, 10.209], [2.138, 6.531, 7.421], [2.01, 1.713, 7.39], [8.918, 10.348, 8.906], [4.025, 6.955, 14.154], [0.16, 4.68, 11.229], [8.176, 3.456, 10.439], [3.814, 0.082, 8.27], [1.738, 9.137, 7.346], [0.005, 5.16, 9.653], [1.356, 3.586, 11.257], [4.593, 4.867, 10.755], [8.631, 0.997, 13.009], [6.793, 7.23, 13.153], [0.465, 4.179, 5.681], [3.65, 2.209, 5.404], [6.422, 0.06, 12.158], [7.262, 10.12, 23.795], [2.014, 3.109, 23.812], [7.379, 8.486, 19.719], [2.015, 10.114, 23.8], [4.458, 6.606, 23.861], [10.117, 10.147, 18.565], [5.887, 3.11, 22.321], [9.702, 3.113, 23.858], [7.262, 3.117, 23.788], [0.642, 10.115, 22.328], [9.704, 6.617, 23.852], [3.418, 10.254, 19.938], [8.791, 8.126, 18.273], [8.931, 5.296, 18.47], [0.188, 0.806, 14.998], [4.823, 3.088, 18.233], [7.385, 4.784, 19.688], [2.014, 6.617, 23.811], [4.458, 3.104, 23.856], [0.644, 3.116, 22.337], [2.141, 4.825, 19.738], [8.649, 3.059, 19.71], [10.027, 4.864, 22.043], [4.805, 10.314, 18.498], [2.05, 8.362, 21.848], [8.674, 10.101, 20.01], [0.752, 6.477, 19.919], [3.342, 4.56, 17.523], [7.299, 8.364, 21.843], [9.42, 10.168, 14.214], [10.025, 8.366, 22.037], [1.484, 6.128, 16.279], [2.054, 4.867, 21.855], [8.557, 8.365, 23.425], [3.306, 1.357, 23.434], [7.527, 1.352, 19.775], [0.681, 1.424, 18.208], [7.3, 4.872, 21.839], [2.198, 1.484, 19.666], [4.457, 10.107, 23.859], [8.516, 3.236, 16.452], [9.703, 10.115, 23.851], [8.553, 1.364, 23.422], [7.297, 1.365, 21.837], [6.126, 10.129, 20.178], [6.554, 6.645, 20.12], [10.026, 1.368, 22.038], [4.771, 1.358, 22.037], [3.419, 3.231, 19.801], [3.387, 6.449, 19.558], [4.776, 4.861, 22.046], [3.306, 8.356, 23.434], [6.137, 3.078, 20.165], [10.375, 6.638, 17.846], [8.554, 4.864, 23.426], [7.803, 8.058, 16.31], [5.888, 10.11, 22.326], [10.478, 8.799, 13.258], [3.569, 1.433, 18.042], [0.833, 10.21, 20.159], [2.05, 1.369, 21.849], [4.774, 8.358, 22.043], [9.518, 7.044, 16.006], [7.264, 6.616, 23.805], [6.149, 1.404, 18.275], [0.645, 6.615, 22.334], [5.893, 6.611, 22.331], [3.309, 4.858, 23.439], [9.747, 3.009, 18.038], [5.236, 10.317, 16.292], [5.182, 7.513, 13.163], [0.902, 3.136, 20.236], [2.861, 10.186, 15.116], [6.959, 4.568, 15.584], [5.575, 3.031, 16.267], [5.044, 4.134, 12.86], [0.583, 6.86, 14.147], [2.07, 1.545, 14.438], [8.276, 10.009, 15.881], [6.074, 4.738, 18.199], [6.476, 2.463, 13.565], [3.511, 8.965, 17.592], [7.893, 9.788, 10.054], [8.685, 1.13, 18.01], [6.619, 6.515, 16.288], [4.74, 6.657, 17.679], [7.028, 1.346, 16.25], [6.241, 8.643, 18.063], [0.852, 9.497, 11.116], [4.239, 7.875, 15.52], [0.736, 8.527, 18.001], [2.247, 8.376, 19.622]]}, "structure_after_r2SCAN": {"cell_angstrom": [10.5, 10.5, 29.0], "elements": "Si O O Si O O O O O O O O O O Si O O O O Si O Si O Si O O O Si O O Si O Si Si O O O O O Si O O Si Si Si Si Si O O O O O O Si Si O O O Si Si Si Si O O O O O O Si Si O O O O Hf O O Hf Hf O O Hf O O O O O Hf Hf O O Hf Hf O O Hf O O O O O Hf O O O Hf Hf Hf O O Hf O O O Hf O O O O O O O O Hf O Hf Hf Hf Hf O O O O O O O O Hf Hf Hf Hf O O O O Tb O Tb Tb Tb O O O O O O O Pr Tb O Pr O O Tb", "tags": "10011111001101001000000010101101100110010001010000011001001111001111100122122122222111111222112121112121222112121222112211221121211122121222111111111111111111111111", "positions_angstrom": [[5.656, 5.036, 9.688], [6.033, 1.217, 6.176], [3.886, 8.082, 8.492], [1.646, 5.14, 16.06], [3.128, 2.973, 12.598], [1.265, 4.098, 14.962], [1.292, 1.313, 12.014], [7.138, 4.639, 10.044], [4.447, 2.524, 7.902], [1.002, 2.716, 5.139], [3.643, 6.07, 14.123], [7.388, 2.179, 10.94], [8.086, 0.843, 7.861], [1.588, 8.017, 9.668], [3.244, 1.565, 8.432], [6.092, 9.52, 7.708], [0.341, 5.872, 12.218], [9.304, 9.105, 7.91], [6.905, 5.936, 5.904], [1.547, 9.244, 5.743], [5.449, 5.414, 8.155], [9.769, 4.477, 8.371], [0.288, 3.91, 7.271], [2.596, 6.413, 5.866], [7.373, 8.601, 13.975], [10.462, 9.365, 5.463], [10.242, 0.439, 9.624], [6.982, 0.121, 6.878], [7.191, 7.943, 11.523], [6.775, 5.9, 13.368], [2.14, 1.703, 5.754], [9.266, 3.932, 11.52], [6.752, 9.393, 10.927], [4.805, 9.402, 8.679], [7.857, 9.764, 5.81], [8.967, 3.212, 9.006], [2.311, 8.037, 12.839], [8.753, 5.523, 7.681], [1.642, 5.239, 5.268], [3.706, 10.06, 15.367], [5.622, 3.816, 6.003], [9.032, 7.354, 5.847], [8.516, 5.862, 6.117], [6.97, 1.544, 12.362], [4.952, 2.414, 6.352], [2.211, 2.47, 11.345], [9.152, 8.893, 6.275], [4.192, 6.049, 5.846], [2.104, 0.169, 5.202], [2.278, 7.878, 5.161], [9.487, 4.816, 5.256], [2.922, 1.872, 9.992], [0.604, 5.069, 17.393], [5.515, 5.344, 6.519], [2.284, 7.912, 8.243], [5.319, 9.392, 10.188], [2.138, 6.531, 7.421], [2.01, 1.713, 7.39], [8.98, 10.386, 8.868], [3.68, 7.553, 13.498], [0.131, 4.778, 11.102], [8.216, 3.447, 10.408], [3.814, 0.082, 8.27], [1.738, 9.137, 7.346], [-0.117, 5.328, 9.592], [1.33, 3.729, 10.893], [4.657, 4.96, 10.865], [8.19, 1.362, 13.461], [6.641, 7.472, 12.976], [0.465, 4.179, 5.681], [3.65, 2.209, 5.404], [6.501, 0.024, 12.077], [6.928, 10.665, 23.184], [1.68, 3.654, 23.201], [7.019, 8.966, 19.183], [1.68, 10.658, 23.189], [4.123, 7.15, 23.25], [9.871, 10.817, 17.639], [5.552, 3.654, 21.71], [9.367, 3.657, 23.247], [6.927, 3.661, 23.177], [0.307, 10.659, 21.717], [9.369, 7.161, 23.241], [3.134, 10.784, 19.295], [8.308, 8.097, 17.927], [8.535, 5.551, 17.704], [-0.078, 0.625, 15.064], [4.587, 3.627, 17.616], [7.008, 5.305, 19.12], [1.68, 7.161, 23.2], [4.123, 3.648, 23.245], [0.309, 3.66, 21.726], [1.856, 5.357, 19.182], [8.299, 3.595, 19.259], [9.692, 5.408, 21.432], [4.578, 10.851, 17.876], [1.716, 8.906, 21.237], [8.369, 10.535, 19.116], [0.364, 6.988, 19.401], [3.081, 4.933, 16.792], [6.964, 8.908, 21.232], [9.076, 10.197, 14.099], [9.691, 8.91, 21.426], [1.389, 6.747, 15.841], [1.719, 5.411, 21.244], [8.222, 8.909, 22.814], [2.972, 1.901, 22.822], [7.267, 1.844, 19.156], [0.528, 2.047, 17.521], [6.966, 5.416, 21.228], [1.932, 1.996, 19.048], [4.123, 10.651, 23.248], [8.582, 3.616, 15.828], [9.369, 10.659, 23.24], [8.219, 1.909, 22.811], [6.963, 1.909, 21.226], [5.819, 10.706, 19.586], [6.179, 7.138, 19.638], [9.691, 1.912, 21.427], [4.436, 1.902, 21.426], [3.118, 3.78, 19.172], [2.976, 6.975, 18.796], [4.441, 5.405, 21.435], [2.972, 8.9, 22.823], [5.781, 3.624, 19.536], [10.029, 7.077, 17.392], [8.219, 5.408, 22.814], [7.368, 8.444, 16.08], [5.554, 10.654, 21.715], [10.114, 9.018, 12.906], [3.349, 1.974, 17.422], [0.501, 10.812, 19.444], [1.716, 1.913, 21.238], [4.44, 8.902, 21.432], [9.073, 7.249, 15.558], [6.929, 7.16, 23.193], [5.921, 1.966, 17.615], [0.31, 7.159, 21.723], [5.558, 7.155, 21.72], [2.975, 5.402, 22.828], [9.517, 3.591, 17.616], [5.09, 10.85, 15.706], [5.054, 7.737, 12.678], [0.553, 3.672, 19.604], [2.722, 10.909, 14.517], [7.204, 5.26, 15.543], [5.512, 3.743, 15.554], [4.722, 4.381, 13.13], [0.463, 7.19, 13.793], [1.409, 2.012, 14.165], [8.148, 10.289, 15.939], [5.746, 5.336, 17.611], [6.002, 2.492, 13.214], [3.226, 9.549, 16.911], [7.948, 9.842, 10.003], [8.478, 1.827, 17.494], [6.082, 7.079, 15.715], [4.095, 7.107, 16.724], [6.849, 1.948, 15.467], [5.892, 9.104, 17.521], [0.951, 9.625, 11.067], [3.95, 8.566, 14.774], [0.261, 8.976, 17.388], [1.888, 8.951, 18.972]]}, "notes_on_the_results": {"known_limit": "Where our DFT code holds a lanthanide's 4f shell in the core, it uses pslibrary's PAW files with an added f projector. That projector was set by agreement with VASP, so a repeat in VASP isn't wholly independent. "}, "run_times": ["melt and quench of 2 cells with the learned potential PET-MAD, 64 runs (164 atoms): 2,642 to 5,636 s each on 4 vCPUs (AMD EPYC, Intel Xeon).", "r²SCAN relaxation in our DFT code, 128 runs (164 atoms): 145 to 1,518 s each on 16 vCPUs (AMD EPYC, Intel Xeon).", "HSE06 single point in our DFT code, 4 runs (164 atoms): 459 to 726 s each on 16 vCPUs (AMD EPYC)."]}